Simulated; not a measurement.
{"formula": "CsCr3V2Se8", "space_group": "C2/m", "property": "relaxed structure and formation energy", "method": {"name": "r²SCAN", "program": "dft", "known_error": "On compounds other than oxides and halides in our tests, it missed measured formation enthalpies by 0.06 eV per atom and volumes by 1.6% on average. Its competing phases and elements may have used any of our builds. Put on one zero, their energies agreed within 0.13 meV per atom in nine of ten, but about one magnetic run in fifty ended in another state."}, "notes": ["A learned potential took the relaxation's first steps, and DFT finished it. No distortion of lower symmetry was looked for, except any that an order of spins or orbitals brings, so the crystal may be unstable against one.", "The hull is built from a list of measured and predicted phases of these elements, in the same method. Most of those were relaxed by a learned potential and then loosely by DFT, which in a few left the potential's cell as it was.", "In our tests the cohesive energies of 22 transition metals missed by 0.4 eV per atom on average, and a compound carries its elements' errors in proportion.", "A label such as Cr1 counts that element's sites, in the structure's order.", "The formation energy is relative to bcc Cs, antiferromagnetic bcc Cr, bcc V and trigonal Se.", "Our list of phases has no other structure of this formula, so none was compared.", "Its gap is called direct or indirect in the zone of the magnetic cell, which is twice as large as the crystal's primitive cell and folds its bands.", "r²SCAN can choose the wrong magnetic order, or give one to a crystal that really has none."], "caution": "Some of these results are doubtful; see the notes after them.", "values": {"formation_energy_eV_per_atom": -1.016, "energy_above_hull_meV_per_atom": 0, "cohesive_energy_eV_per_atom": 3.92, "band_gap_eV": 0.37, "gap_is_direct": true, "least_direct_gap_eV": 0.37, "density_g_per_cm3": 5.49, "volume_Å3_per_atom": 22.08, "magnetic_order": "antiferromagnetic", "kind_of_order_is_decided_in_this_method": false, "net_moment_μB_per_formula_unit": 0.0, "dimensions_of_bonding": 3, "is_polar": false, "nearest_neighbours_Å": {"V–Se": 2.42, "Cr–Se": 2.49, "Cs–Se": 3.58}, "neighbours": {"Cs": "10 Se (4 at 3.58, 4 at 3.67 and 2 at 3.79 Å) and 2 Cs at 3.71 Å", "Cr1": "6 Se at 2.54 Å [CrSe₆ octahedron, angles 86 to 94°]", "Cr2": "6 Se at 2.49 to 2.64 Å and 1 V at 3.18 Å [CrSe₆ octahedron, angles 87 to 96°]", "V": "6 Se at 2.42 to 2.73 Å, 1 Cr at 3.18 Å and 2 V at 3.25 Å [VSe₆ octahedron, uneven bonds, angles 84 to 98°]", "Se1": "3 Cr (1 at 2.50 and 2 at 2.54 Å), 1 V at 2.73 Å and 1 Cs at 3.79 Å", "Se2": "3 Cr (1 at 2.60 and 2 at 2.64 Å) and 2 V at 2.68 Å", "Se3": "3 V (1 at 2.42 and 2 at 2.53 Å) and 2 Cs at 3.67 Å", "Se4": "3 Cr (2 at 2.49 and 1 at 2.54 Å) and 2 Cs at 3.58 Å"}, "shortest_distances_of_other_pairs_Å": {"Cr–Cr": 3.63}, "lowest_mixture_of_other_formulas": [{"formula": "CsCr5Se8", "space_group": "C2/m", "share_of_atoms": 0.6, "formation_energy_eV_per_atom": -0.967, "structure_is_from": "the Materials Project"}, {"formula": "V3Se4", "space_group": "C2/m", "share_of_atoms": 0.2, "formation_energy_eV_per_atom": -1.047, "structure_is_from": "the Materials Project"}, {"formula": "V5Se8", "space_group": "C2/m", "share_of_atoms": 0.124, "formation_energy_eV_per_atom": -0.98, "structure_is_from": "the Materials Project"}, {"formula": "Cs3VSe4", "space_group": "Pnma", "share_of_atoms": 0.076, "formation_energy_eV_per_atom": -1.329, "structure_is_from": "Alexandria"}], "energy_above_that_mixture_meV_per_atom": -4}, "structure": {"cell": {"a": 19.127, "b": 3.71, "c": 9.047, "beta": 105.6}, "sites": [["Cs", "2a", 0, 0, 0], ["Cr", "2d", 0, 0.5, 0.5], ["Cr", "4i", 0.1614, 0, 0.4882], ["V", "4i", 0.2122, 0, 0.8526], ["Se", "4i", 0.0764, 0, 0.6547], ["Se", "4i", 0.2593, 0, 0.3364], ["Se", "4i", 0.3359, 0, 0.012], ["Se", "4i", 0.4108, 0, 0.6637]], "relaxed_in": "r²SCAN", "before_relaxation": {"source": "a calculated one, made by putting other elements into a structure from the Materials Project or the Crystallography Open Database and relaxing it with the learned potential PET-OMat", "space_group": "C2/m", "cell": {"a": 19.214, "b": 3.728, "c": 9.13, "beta": 105.64}, "sites": [["Cs", "2a", 0, 0, 0], ["Cr", "2d", 0, 0.5, 0.5], ["Cr", "4i", 0.1604, 0, 0.4873], ["V", "4i", 0.2077, 0, 0.844], ["Se", "4i", 0.076, 0, 0.6538], ["Se", "4i", 0.2598, 0, 0.3406], ["Se", "4i", 0.3331, 0, 0.0108], ["Se", "4i", 0.4112, 0, 0.6621]]}}, "notes_on_the_results": {"notes": ["Through its 6 Se, Cr1 shares edges with 6 Cr, and corners with 4 V. Through its 6 Se, Cr2 shares a face with 1 V, edges with 6 Cr, and corners with 4 V. Through its 6 Se, V shares a face with 1 Cr, edges with 4 V, and corners with 6 Cr. That count leaves out Cs.", "The magnetic order is undecided, since the lowest states are too close to rank with confidence.", "The gap depends on the order: in r²SCAN and on the same k-points, another state, with a net moment of 13.0 μB per formula unit, has a gap that is 0.09 eV narrower.", "Without a U, the gap in r²SCAN of a compound with moments on an open d shell can be several times too narrow."]}, "run_times": {"relaxation_and_ground_state": ["The learned potential PET-OMat, first guess at the structure, which DFT may not use (14 atoms): 13 s on 4 vCPUs (AMD EPYC).", "r²SCAN single point, 2 runs (14 atoms): 30 s (80 k-points, light settings) and 33 s (36 k-points, spin-polarised) on 4 vCPUs (Intel Xeon).", "r²SCAN single point, 34 runs (spin-polarised): from 13 s (14 atoms, 80 k-points, light settings) to 98 s (56 atoms, 24 k-points, light settings) on 16 vCPUs (Intel Xeon), summing to 16 min.", "r²SCAN relaxation, 4 runs (spin-polarised): from 38 s (14 atoms, 80 k-points, 6 steps) to 63 s (28 atoms, 40 k-points, 7 steps) on 16 vCPUs (Intel Xeon), summing to 3.4 min.", "r²SCAN single point with band energies, 3 runs (28 atoms, 75 k-points, spin-polarised): from 62 s (bands at 16 k-points) to 3.7 min (bands at 83 k-points) on 16 vCPUs (Intel Xeon), summing to 5.9 min.", "Together these used 6.9 vCPU-hours."]}}